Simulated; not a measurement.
{"formula": "LaZrSbO6", "space_group": "P312", "property": "spin–orbit splittings at the band edges", "method": {"name": "r²SCAN with spin–orbit coupling", "program": "dft", "known_error": "In our tests on 11 semiconductors with no atom heavier than tellurium, r²SCAN's split-off energies were typically 5% under the measured ones (in Carrier and Wei, arXiv:cond-mat/0403409), while its gaps are usually too narrow, and its spin splittings have had only one test against measurement (Sakano et al., arXiv:1205.3005)."}, "notes": ["The bands, and so the gap, were made self-consistent with spin–orbit coupling, with no atom moved.", "Coordinates of k are in the reciprocal axes of the conventional cell.", "The remaining notes are on the crystal's structure and ground state.", "The gap in r²SCAN is typically 20 to 30% too narrow, by our tests."], "structure": {"cell": {"a": 5.419, "c": 5.141}, "sites": [["La", "1a", 0, 0, 0], ["Zr", "1d", "1/3", "2/3", 0.5], ["Sb", "1f", "2/3", "1/3", 0.5], ["O", "6l", 0.3749, 0.0154, 0.2846]], "relaxed_in": "r²SCAN", "starting_structure": "a calculated one, made by putting other elements into a structure from the Materials Project or the Crystallography Open Database and relaxing it with the learned potential PET-OMat"}, "values": {"r²SCAN_gap_without_the_coupling_eV": 3.98, "r²SCAN_gap_with_the_coupling_eV": 3.97, "valence_top_at": "near k = (0.04, 0, 0)", "conduction_bottom_at": "Γ", "valence_spin_splitting_meV": 14, "valence_spin_splitting_coefficient_α_eV_Å": 0.13, "conduction_spin_splitting_meV": 0, "conduction_spin_splitting_coefficient_α_eV_Å": "under 0.05"}, "ground_state": {"method": "r²SCAN", "program": "dft", "energy_above_hull_meV_per_atom": 50, "magnetic_order": "none"}, "notes_on_the_results": {"notes": ["Without the coupling, neither edge is a threefold level that lies clear of the other bands, so no split-off energy is given.", "Spins at the valence edge: the band's two branches lie 14 meV apart. The edge lies 0.056 Å⁻¹ from Γ, where time reversal makes them meet, and 1.9 meV higher than the band there. Near Γ they part by 2αk, with a linear coefficient α of 0.13 eV Å across [0 0 1] and next to nothing along it. The spins point towards the point or away from it, in a radial pattern, one way where k lies along [0 0 1] and the other way where it lies across that. Their component along any one axis makes up at most 49% of their squared length, with each direction of k weighted by its splitting squared. Rashba's pattern makes up 0% of the spins' squared length, with the same weights.", "Spins at the conduction edge: the band's two branches lie within 1 meV of each other. Near Γ they have no splitting that is linear in k, or one with a coefficient under 0.05 eV Å. The fit gives about 0.006, which is too small to be resolved here."]}, "run_times": {"this_property": ["r²SCAN+SOC single point with band energies (9 atoms, 81 k-points, with a search for the band edges over many further k-points): 12 s on 16 vCPUs (AMD EPYC)."]}}